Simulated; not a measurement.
{"formula": "Li2In2GeSe6", "space_group": "Cc", "property": "relaxed structure and ground state", "method": {"name": "MS2", "program": "VASP 6.6.1", "in_general": "The crystal is relaxed with density functional theory in VASP, a plane-wave PAW code, using MS2, a meta-GGA functional, with spin. DFT starts from a learned potential's guess (PET-MAD or PET-OMat) where that lies near the starting structure, and from the starting structure too where the guess goes far. A few collinear magnetic orders are tried wherever a moment survives, and the relaxation keeps the starting symmetry unless such an order lowers it. All this is at 0 K, for perfectly ordered crystals, without zero-point energy, spin–orbit coupling, a Hubbard U or long-range dispersion forces. VASP gives the energies, forces and stresses, and our own optimiser moves the atoms and the cell, with the stress corrected for the finite cutoff. In our tests, runs on one structure settled in states up to 0.17 eV per atom apart, and volumes were up to 8% too small."}, "structure": {"cell": {"a": 12.793, "b": 7.495, "c": 12.712, "beta": 109.73}, "sites": [["Li", "4a", 0, 0.1018, 0], ["Li", "4a", 0.2087, 0.2886, 0.6674], ["In", "4a", 0.0203, 0.4081, 0.313], ["In", "4a", 0.3459, 0.0693, 0.0096], ["Ge", "4a", 0.2723, 0.2325, 0.2507], ["Se", "4a", 0.0167, 0.2542, 0.4957], ["Se", "4a", 0.1957, 0.2572, 0.0572], ["Se", "4a", 0.2023, 0.9779, 0.307], ["Se", "4a", 0.2252, 0.4866, 0.3315], ["Se", "4a", 0.3953, 0.2287, 0.6229], ["Se", "4a", 0.4652, 0.2481, 0.3046]], "relaxed_in": "MS2", "starting_structure": "a measured one from the Crystallography Open Database", "before_relaxation": {"space_group": "Cc", "cell": {"a": 12.723, "b": 7.453, "c": 12.67, "beta": 109.83}, "sites": [["Li", "4a", 0, 0.099, 0], ["Li", "4a", 0.2073, 0.306, 0.6514], ["In", "4a", 0.0189, 0.4084, 0.3067], ["In", "4a", 0.3421, 0.0711, 0.0029], ["Ge", "4a", 0.2721, 0.2323, 0.2472], ["Se", "4a", 0.0131, 0.2558, 0.4877], ["Se", "4a", 0.1963, 0.264, 0.0536], ["Se", "4a", 0.1995, 0.9772, 0.3009], ["Se", "4a", 0.2247, 0.4853, 0.3295], ["Se", "4a", 0.3947, 0.2253, 0.6164], ["Se", "4a", 0.4654, 0.248, 0.299]]}}, "values": {"volume_Å3_per_atom": 26.08, "density_g_per_cm3": 4.57, "formation_energy_eV_per_atom": -0.727, "band_gap_eV": 1.67, "least_direct_gap_eV": 1.67, "magnetic_order": "none"}, "measured": ["Measured at an unlisted temperature: a = 12.723 Å, b = 7.453 Å, c = 12.670 Å and β = 109.83° (Yin et al., Inorganic Chemistry, 2012; COD 4329226). The relaxed volume is 1.5% larger. In the measured cell, the relaxed fractional coordinates put every atom within 0.19 Å of its measured place."], "notes_on_the_results": {"notes": ["Relaxed Li₂In₂GeSe₆: space group Cc, 22 atoms in the primitive cell, 26.08 Å³ per atom, 4.57 g/cm³", "Neighbours: Li1 and Li2 have 4 Se at 2.62 to 2.69 Å [LiSe₄, with angles of 85 to 123°]. In1 and In2 have 4 Se at 2.61 to 2.64 Å [InSe₄, with angles of 89 to 117°]. Ge has 4 Se (1 at 2.32, 2 at 2.33 and 1 at 2.34 Å) [GeSe₄ tetrahedron, angles 104 to 116°]. Se1 and Se5 have 2 In at 2.61 to 2.62 Å and 2 Li at 2.67 to 2.69 Å. Se2, Se3, Se4 and Se6 have 1 Ge at 2.32 to 2.34 Å, 1 In at 2.61 to 2.64 Å and 1 Li at 2.62 to 2.69 Å. The shortest In–Ge distance is 3.70 Å, Li–Ge 3.72 Å and In–In 3.87 Å.", "DFT ends in this structure both from the starting structure and from a learned potential's guess.", "Formation energy: −0.727 eV per atom, from bcc Li (space group Im-3m), tetragonal In (space group I4/mmm), Ge (space group Fd-3m) and trigonal Se (space group P3_121).", "Magnetism: no moments survive from a start with parallel spins.", "Band gap (MS2): 1.67 eV, direct, at Γ."]}, "run_times": {"this_calculation": ["The learned potential PET-MAD, first guess at the structure, which DFT may not use (22 atoms): 12 s on 4 vCPUs (AMD EPYC).", "VASP, MS2 single point, 3 runs (22 atoms): from 5.8 min to 8.1 min (both of those: 15 k-points, spin-polarised, light settings) on 16 vCPUs, summing to 20 min.", "The learned potential PET-OMat, finite-difference Hessian to precondition DFT's relaxation, 2 runs (22 atoms): 14 to 16 s each on 4 vCPUs (AMD EPYC).", "VASP, MS2 relaxation, 2 runs (22 atoms): 14 min (15 k-points, 3 steps) and 16 min (9 k-points, 4 steps) on 16 vCPUs (AMD EPYC).", "VASP, MS2 single point with band energies (22 atoms, 18 k-points, bands at 57 k-points): 19 min on 16 vCPUs (Intel Xeon).", "Together these used 18 vCPU-hours."]}}